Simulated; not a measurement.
{"formula": "Sr6HoSc(BO3)6", "space_group": "R-3", "property": "refractive index and optical absorption", "method": {"name": "r²SCAN by independent particles, moved to HSE06's gap, without excitons, local fields, phonons or spin–orbit coupling", "program": "our DFT code"}, "notes": ["The 4f electrons of Ho are held in the core, so every transition from or to them is missing, and the real crystal can absorb light below these onsets.", "The onsets share the error of HSE06's gap. In our tests on 19 crystals other than halides to which it gave over 6 eV, HSE06 missed the measured gap, mostly an edge of absorption, by 0.65 eV on average, and was usually too narrow.", "The remaining notes are on the crystal's structure and ground state.", "Ho is calculated as trivalent, with its 4f electrons held in the core, so their moment and levels are left out. Its PAW file is pslibrary's, regenerated with an added f projector that was set by agreement with VASP.", "The gap in r²SCAN is usually too narrow, but the 4f levels that are left out, above all Pr's and Tb's, can really lie inside a wide gap, and make the real one narrower still."], "structure": {"cell": {"a": 12.239, "c": 9.258}, "sites": [["Sr", "18f", 0.0425, 0.4698, 0.3092], ["Ho", "3a", 0, 0, 0], ["Sc", "3b", 0, 0, 0.5], ["B", "18f", 0.0574, 0.1965, 0.2379], ["O", "18f", 0.003, 0.2631, 0.1893], ["O", "18f", 0.0375, 0.8744, 0.1462], ["O", "18f", 0.0499, 0.164, 0.3825]], "relaxed_in": "r²SCAN", "starting_structure": "a calculated one from the Open Quantum Materials Database"}, "values": {"refractive_index_at_long_wavelengths": 1.72, "electronic_permittivity": 2.95, "refractive_index_at_589_nm": 1.74, "refractive_index_at_589_nm_by_polarisation": {"across c": 1.73, "along c": 1.74}, "birefringence_at_long_wavelengths": 0.012, "birefringence_at_589_nm": 0.013, "abbe_number": 63, "onset_of_direct_absorption_at_1_per_μm_eV": 6.64, "onset_above_band_gap_eV": 0.08, "onset_of_direct_absorption_at_10_per_μm_eV": 6.82, "direct_absorption_at_589_nm_per_μm": 0, "efficiency_of_an_ideal_solar_cell_0.5_μm_thick_by_direct_absorption_percent": 0.0}, "ground_state": {"method": "r²SCAN", "program": "our DFT code", "energy_above_hull_meV_per_atom": 0, "magnetic_order_without_4f_moments": "none"}, "notes_on_the_results": {"notes": ["Every transition is moved up by 1.30 eV, which makes the least direct gap 6.62 eV, as in HSE06. The band gap in HSE06 is 6.57 eV, and without phonons nothing is absorbed between the two.", "The transition across r²SCAN's least direct gap, at Γ, is weak: its Kane energy 2|p|²/m is 0.07 eV, as a mean over polarisations (0.05 across c and 0.10 along c). Several states lie at each end, and the Kane energy is summed over those at one end. The first transition at that point whose mean Kane energy is 1 eV or more lies 1.12 eV higher.", "The polarisations' onsets lie close together: their spread, from where one reaches 1 per μm to where all do, is 0.02 eV.", "Up to 14 eV, the mean ε₂, smoothed, has peaks of 0.52 at 6.9 eV and 4.1 at 10.3 eV."], "on_the_method": {"known_error": "We have no test with 4f electrons held in the core, and in our tests on 54 other crystals with direct gaps over 1.2 eV, it missed the refractive index measured below the gap by 3% on average."}}, "run_times": {"this_property": ["Our DFT code, HSE06 single point with band energies (32 atoms, 3×3×3 k-mesh, bands at 4 k-points): 3.6 min on 16 vCPUs (AMD EPYC).", "Our DFT code, r²SCAN single point with independent-particle optics (32 atoms, 54 k-points, 129 empty bands): 18 min on 4 vCPUs (AMD EPYC).", "Our DFT code, r²SCAN single point with independent-particle optics (32 atoms, 54 k-points, 1 k-point for the optics, 98 empty bands): 16 s on 16 vCPUs (AMD EPYC).", "Together these used 2.2 vCPU-hours."]}}